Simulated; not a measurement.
{"formula": "CdZn3Te4", "space_group": "P-43m", "property": "point defect", "of": {"defect": "Co on Zn's site"}, "method": {"name": "r²SCAN+rVV10 supercell at one k-point, searched from several starting structures in PBEsol, corrected for its size, and set against HSE06's band edges", "program": "VASP 6.6.1, with our DFT code for the band edges and the permittivity, and pydefect 0.10.1 for the correction", "known_error": "Twenty-nine levels of Ti to Cu, nearly all in tetrahedral semiconductors, were 0.2 eV from measured ones on average, but both in gaps of over 3.5 eV were 0.8 too high; formation energies were 0.5 eV off for Schottky and Frenkel pairs, nearly all in halides, and a like calculation of neutral oxygen vacancies was 0.8 eV off."}, "notes": ["Charges from +3 to −3 were calculated, in a supercell of 48 atoms whose images lie 10.7 Å apart. There, at one mean-value k-point, away from Γ, VASP relaxed 30 defect structures with PBEsol, and then, with r²SCAN+rVV10, the best at each charge that the defect held. A relaxation stops, often at its first step in the second functional, once it is predicted to gain under 4 meV more in the first or 8 meV in the second, and that gain is counted. One that runs out of steps may have up to 50 meV left. The size correction (after Kumagai and Oba) uses a static permittivity of 10.5.", "Where Co has a partly filled d or f shell, its levels are less sure, since r²SCAN misplaces such a shell.", "The remaining notes are on the crystal's structure and ground state.", "The gap in r²SCAN+rVV10 is typically 20 to 30% too narrow, by our tests.", "With spin–orbit coupling a gap in r²SCAN+rVV10 is usually too narrow, so it needn't be nearer the real one than the gap without."], "caution": "Some of these results are doubtful; see the notes after them.", "values": {"host_band_gap_eV": 2.04, "stable_charges": [0, -1], "transition_levels": [{"charges": "0/-1", "above_valence_band_eV": 1.38, "below_conduction_band_eV": 0.66}], "formation_energy_with_fermi_level_at_valence_band_top_eV": {"+1": 0.95, "0": 0.43, "-1": 1.8, "-2": 4.79}, "formation_energy_with_fermi_level_in_mid_gap_eV": 0.43, "growth_for_these_energies": {"favours_the_defect": "most", "chemical_potentials_from_elements_at_0_K_eV": {"Co": 0.0, "Zn": -0.78}, "in_equilibrium_with": ["the phases into which the crystal would decompose, in its place", "elemental Co", "solid CdTe from the Materials Project", "solid CoTe₂ from the Materials Project"]}, "unpaired_electrons": {"0": 3, "-1": 2}, "capture_of_a_carrier": {"charge_before": -1, "captures": "hole", "zero_phonon_line_eV": 1.38, "relaxation_energy_eV": 0.16, "mean_phonon_energy_meV": 16, "huang_rhys_factor": 9.9, "classical_barrier_to_nonradiative_capture_eV": 2.34, "emission_peak_if_radiative_eV": 1.22, "emission_width_at_300_K_eV": 0.22}}, "structure": {"cell": {"a": 6.192}, "sites": [["Cd", "1a", 0, 0, 0], ["Zn", "3c", 0, 0.5, 0.5], ["Te", "4e", 0.2598, 0.2598, 0.2598]], "relaxed_in": "r²SCAN+rVV10", "starting_structure": "an ordered model of a disordered alloy, made by putting other elements into a structure from the Materials Project or the Crystallography Open Database and relaxing it with the learned potential PET-OMat"}, "ground_state": {"method": "r²SCAN+rVV10", "program": "our DFT code", "energy_above_hull_meV_per_atom": 11, "magnetic_order": "none"}, "notes_on_the_results": {"notes": ["Aligned by the mean electrostatic potential, HSE06's valence-band top lies 0.25 eV below r²SCAN+rVV10's, and its conduction-band bottom 0.23 eV above r²SCAN+rVV10's, whose gap is 1.57 eV with the supercell's settings. These values leave out spin–orbit coupling, which narrows the ground state's gap by 0.27 eV. Unless it is said below, a deep level stays put while those edges move, so its depth changes by that edge's shift.", "At a charge of 0, with three unpaired electrons and 89% of the atoms' spin on one Co, it has 4 Te at 2.60 Å, where Zn had 4 Te at 2.65 Å. At a charge of −1, with two unpaired electrons and 97% of the atoms' spin on one Co, it has 4 Te at 2.57 to 2.61 Å, where Zn had 4 Te at 2.65 Å.", "These energies put the crystal 11 meV per atom above its competing phases of other formulas, which is within the functional's error, so it is taken as level with them, which narrows the chemical potentials' range or fixes them.", "At a charge of −1 the defect can capture a hole from the valence-band top, which frees 1.38 eV. The atoms then move, by 2.9 amu^½ Å in mass-weighted distance, and give 0.16 eV to phonons, so the emission peaks at 1.22 eV. Of that relaxation, 0.06 eV is the correction for the cell's size, mostly for the ions' polarisation beyond it. The motion and its forces are only those within the cell. By the forces that set off that motion, the phonons' mean energy is 16 meV, and so the Huang–Rhys factor is 9.9. That makes the band 0.12 eV wide at half its height in the cold, and 0.22 eV at 300 K. The two states' parabolas cross 2.3 eV up, which is the classical barrier to capture without light. Any error in HSE06's gap passes into these energies. Stiff modes rule the phonons' mean energy, so the Huang–Rhys factor is a lower bound. This isn't the light of a transition within Co's own d or f shells, which wasn't calculated. In our tests in GaN, this method's emission peaks were 0.15 to 0.9 eV too low.", "With the Fermi level at the valence-band top, the formation energy is 2.33 eV at a charge of +3, 1.43 eV at +2 and 8.01 eV at −3. By these runs those charges are never stable, and in a larger cell the defect may not keep them.", "With the Fermi level less than 0.24 eV below the conduction-band bottom its energy is below zero, so it would form until it had pushed the Fermi level back.", "At a charge of +1, where it isn't stable, the last carriers may be the band's own, which only so small a cell holds near the defect. Only the nearest neighbours are listed, so longer bonds may be left out."]}, "run_times": {"this_property": ["Our DFT code, r²SCAN single point, 2 runs (8 atoms): 6 s (54 k-points) and 10 s (256 k-points) on 4 vCPUs (AMD EPYC).", "Our DFT code, r²SCAN single point with band energies, 3 runs (8 atoms): from 6 s (5×5×5 k-mesh, bands at 4 k-points) to 10 s (54 k-points, bands at 19 k-points) on 4 vCPUs (AMD EPYC), summing to 25 s.", "Our DFT code, HSE06 single point with band energies (8 atoms, 54 k-points, bands at 1 k-point): 18 s on 16 vCPUs (AMD EPYC).", "Our DFT code, r²SCAN DFPT Γ-point phonons, permittivity and Born charges with their ground state (8 atoms, 54 k-points, 6×6×6 k-mesh for the density and further k-points of its own for the field's response): 75 s on 4 vCPUs (AMD EPYC).", "pydefect, finite-size charge corrections, 37 runs: 1 to 4 s each on 4 vCPUs, summing to 78 s.", "Its runs, timed or not, include those on the perfect crystal, and any on an element, but not those behind its hull of competing phases."]}}